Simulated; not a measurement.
{"formula": "RbKCd3O4", "space_group": "Cm", "property": "effective masses", "method": {"name": "r²SCAN without spin–orbit coupling or phonons, as the bare bands' conductivity masses, averaged over each edge's carriers at 300 K", "program": "The DFT code and BoltzTraP2 26.3.1"}, "notes": ["A carrier's mass is the harmonic mean over directions.", "The distance to the next band is the least at one k-point, among the states within 0.1 eV of the edge.", "Values are capped at 50 mₑ. A heavier mass is only rough, and the interpolation's noise can make it far too light.", "The remaining notes are on the crystal's structure and ground state.", "The gap of an oxide of Zn, Cd, In or tetravalent Sn in r²SCAN is often half the real one."], "caution": "Some of these results are doubtful; see the notes after them.", "structure": {"cell": {"a": 12.614, "b": 3.731, "c": 9.218, "beta": 129.33}, "sites": [["Rb", "2a", 0, 0, 0], ["K", "2a", 0.353, 0, 0.5212], ["Cd", "2a", 0.1677, 0, 0.795], ["Cd", "2a", 0.5865, 0, 0.3858], ["Cd", "2a", 0.7886, 0, 0.1493], ["O", "2a", 0.1455, 0, 0.5449], ["O", "2a", 0.3699, 0, 0.1146], ["O", "2a", 0.6013, 0, 0.8419], ["O", "2a", 0.7022, 0, 0.2839]], "relaxed_in": "r²SCAN", "starting_structure": "a calculated one, made by putting other elements into a structure from the Materials Project or the Crystallography Open Database and relaxing it with the learned potential PET-OMat"}, "values": {"electron_mass_mₑ": 0.27, "electron_masses_by_direction_mₑ": {"along b": 0.24, "at 13° from c": 0.25, "at 13° from the normal to the bc plane": 0.33}, "electron_density_of_states_mass_mₑ": 0.26, "effective_density_of_conduction_states_at_300_K_per_cm3": 3.3e+18, "conduction_bottom_at": "Γ", "distance_to_the_next_conduction_band_eV": 3.29, "hole_mass_mₑ": 4.3, "hole_masses_by_direction_mₑ": {"along b": 1.5, "at 12° from a": 26, "at 12° from the normal to the ab plane": "over 50"}, "hole_density_of_states_mass_mₑ": 7.6, "effective_density_of_valence_states_at_300_K_per_cm3": 5.3e+20, "valence_top_at": "Γ", "distance_to_the_next_valence_band_eV": 0.05}, "ground_state": {"method": "r²SCAN", "program": "dft", "energy_above_hull_meV_per_atom": 34, "magnetic_order": "none"}, "notes_on_the_results": {"notes": ["Holes, whose edge lies at Γ: 1.54 mₑ along b, 26.2 at 12° from a and 89 at 12° from the normal to the ab plane, with a harmonic mean of 4.30. Their density-of-states mass, with all bands and valleys, is 7.60 mₑ. At the edge's own wavevector, the next band lies 0.13 eV lower. Among the states within 0.1 eV of the edge, that vertical distance falls to about 0.05 eV.", "The gap of these bands, 0.82 eV, is well under HSE06's with spin–orbit coupling, 1.74, so a light band's mass is probably too light."], "on_the_method": {"known_error": "We have no test on bands as narrow as its holes', whose masses depend strongly on the functional, and whose real carriers often hop as small polarons."}}, "run_times": {"this_property": ["r²SCAN single point with band energies, 5 runs (9 atoms, 160 k-points): from 11 s (bands at 104 k-points) to 20 s (bands at 320 k-points) on 16 vCPUs (Intel Xeon), summing to 80 s.", "BoltzTraP2, band interpolation and Boltzmann transport (9 atoms, 4 bands, 595 irreducible k-points): 7 s on 4 vCPUs (AMD EPYC).", "Together these used 22 vCPU-minutes."]}}